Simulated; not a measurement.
{"reaction": "Nb(NEtMe)5 + NH3 → Nb(NH2)(NEtMe)4 + HNEtMe", "what": "Exchange of NEtMe in pentakis(ethylmethylamido)niobium with NH3, in the gas", "ligands": {"NEtMe": "ethylmethylamido", "NH2": "amido"}, "about": "Each species is calculated as one uncharged molecule in vacuum, in its lowest form found, whatever its form in a real solid, liquid or vapour. Molecules are chosen to fill series, and some have never been made.", "series": ["Exchange of X in NbX5 with NH3, in the gas"], "method": {"program": "The DFT code, in Gaussian basis sets, with all electrons and scalar relativity (X2C).", "structures": "Shapes, conformers and spins were searched with the learned potential OrbMol-v2. The lowest few of each spin were then relaxed in PBE0-D3(BJ), which also gave the harmonic vibrations. That used x2c-TZVPPall on C and H, and the energies' basis on other atoms.", "energies": "Single points on those structures, each with a search for lower electronic states, in x2c-TZVPPall (quadruple zeta from K on) with added diffuse functions, and with no counterpoise correction. Open shells are unrestricted, and so is a singlet where that lowers it. Each species has the spin that is lowest in ωB97M-V, which is the main method. ωB97M(2) is a double hybrid.", "thermal_terms": "An ideal gas at 1 bar, of rigid rotors with PBE0-D3(BJ)'s unscaled harmonic vibrations. The entropy of modes under about 100 cm⁻¹ is damped by Grimme's formula. Only one conformer counts, so entropies and free energies of floppy molecules are rough. All the methods share these terms, and the spin–orbit shift.", "charges_and_bond_orders": "Intrinsic charges and spin populations come from the DFT code's own form of intrinsic atomic orbitals, and bond orders are Wiberg–Mayer indices in similar orbitals.", "spin_orbit_coupling": "Its shift is that of self-consistent two-component PBE0, in a triple-zeta basis with spin–orbit core potentials on heavy atoms. A light degenerate radical has its first-order lowering instead, and a free F, Cl or Br atom has its hydride's shift plus that lowering (an atom's from the DFT code's built-in PBE atom)."}, "check_against_measurements": "This reaction counts as unchecked, as the check had too few cases like it. On 30 measured exchange enthalpies (nearly all the mean, per ligand, of replacing all of a centre's halides, methyls or hydrides with HF or water), ωB97M-V is off by a mean of 5 kJ/mol (11%), and passes the marks that were set beforehand.", "check_of_the_search": "Of 139 random reactions that were searched again, with 2.5 times the effort and other random starts, 0 of 263 species and 2 of 32 saddles came out over 4 kJ/mol lower. The largest fall in a barrier was 41 kJ/mol (13%). The reaction enthalpies moved by a mean of 0.1 kJ/mol (0.04%). That leaves out 1 whose repeat hadn't ended.", "products_less_reactants": {"enthalpy_at_298_K_kJ_per_mol": {"ωB97M-V": -0.3, "PBE0-D3(BJ)": -3.6, "r²SCAN-D4": -2.4, "ωB97M(2)": 4.2}, "agreement": "The 4 values leave its sign open, as at least one is within 4 kJ/mol of zero. They span 8 kJ/mol.", "its_parts_kJ_per_mol": {"ωB97M-V electronic energy": -0.9, "spin–orbit shift": 0.0, "PBE0-D3(BJ) zero-point energy": 2.7, "heating to 298 K": -2.1}, "PBE0-D3(BJ)_entropy_at_298_K_J_per_mol_K": 57, "ωB97M-V_Gibbs_energy_at_1_bar_kJ_per_mol": {"298 K": -17, "500 K": -28, "700 K": -39}, "D3(BJ)_dispersion's_part_of_PBE0's_value_kJ_per_mol": 25.9}, "barrier": {"path": "One step, in the reactant's spin, in which one molecule of the co-reactant binds to the centre, and passes a hydrogen to the leaving ligand's donor atom. No other mechanism was searched, and one may be faster. Any complex of the two reactants isn't calculated here. Where a Lewis acid meets a base such as NH3 or H2O, the barrier from their complex can be higher by 100 kJ/mol or more.", "search": "It's the lowest found in 48 tries with the learned potential OrbMol-v2, refined in PBE0-D3(BJ). Only the potential's own saddle, which lies close by, was followed downhill to both sides.", "check_against_measurements": "This kind of step is unchecked, as the check had no such case. A check on 9 measured activation energies (of β-hydride elimination from alkyls of B, Al and Ga, and of the decay of SiH4, Si2H6 and GeH4) missed its marks, as only 5 gave a saddle in PBE0. With ωB97M-V added for such saddles, 9 of the same cases give one, and ωB97M-V is off by a mean of 10 kJ/mol (6.3%), and most on Si2H6, whose saddle lies under its products. Its changes between like molecules are 83% off, and too few are clear for a verdict.", "from_the_separate_reactants_to_the_saddle_without_tunnelling": {"enthalpy_at_298_K_kJ_per_mol": {"ωB97M-V": 31.8, "PBE0-D3(BJ)": 29.3, "r²SCAN-D4": 24.7, "ωB97M(2)": 30.4}, "agreement": "The 4 values agree on its sign. They span 7 kJ/mol, or 22% of ωB97M-V's.", "its_parts_kJ_per_mol": {"ωB97M-V electronic energy": 37.4, "spin–orbit shift": 0.1, "PBE0-D3(BJ) zero-point energy": 0.0, "heating to 298 K": -5.7}, "PBE0-D3(BJ)_entropy_at_298_K_J_per_mol_K": -168, "ωB97M-V_Gibbs_energy_at_1_bar_kJ_per_mol": {"298 K": 82, "500 K": 115, "700 K": 148}, "D3(BJ)_dispersion's_part_of_PBE0's_value_kJ_per_mol": -18.5}, "saddle_in_PBE0-D3(BJ)": {"imaginary_wavenumber_cm⁻¹": 1249, "breaking": [{"bond": "N–H", "length_Å": 1.242, "order": 0.48}, {"bond": "Nb–N", "length_Å": 2.345, "order": 0.36}], "forming": [{"bond": "N–H", "length_Å": 1.344, "order": 0.38}, {"bond": "Nb–N", "length_Å": 2.279, "order": 0.42}], "moving_hydrogen's_intrinsic_charge_e": 0.28, "centre's_intrinsic_charge_e": 1.54, "atoms_Å": "Nb 0.000 0.000 0.000; C 2.803 2.686 -0.894; C 2.752 1.165 -0.840; N 1.894 0.650 0.215; C 2.545 0.799 1.501; H 1.801 3.090 -1.050; H 3.440 3.015 -1.718; H 3.203 3.120 0.024; H 3.770 0.773 -0.704; H 2.387 0.797 -1.796; H 3.479 0.220 1.520; H 1.904 0.441 2.301; H 2.811 1.840 1.718; C -0.262 -0.352 4.000; C -1.177 0.073 2.861; N -0.490 0.807 1.813; C -0.329 2.191 2.173; H 0.239 0.502 4.459; H 0.504 -1.038 3.635; H -0.832 -0.861 4.780; H -1.997 0.685 3.266; H -1.649 -0.814 2.439; H 0.065 2.301 3.191; H -1.286 2.740 2.151; H 0.366 2.690 1.498; C 0.559 -2.612 -2.823; C 1.241 -1.338 -2.351; N 0.309 -0.274 -2.003; C -0.146 0.408 -3.186; H -0.068 -3.019 -2.030; H 1.299 -3.368 -3.101; H -0.070 -2.431 -3.696; H 1.931 -0.983 -3.132; H 1.869 -1.567 -1.486; H -1.088 0.928 -3.016; H -0.321 -0.293 -4.010; H 0.590 1.142 -3.551; C 1.697 -3.793 0.485; C 1.274 -2.500 1.168; N 0.050 -1.903 0.654; C -1.083 -2.775 0.850; H 2.635 -4.148 0.919; H 1.853 -3.646 -0.584; H 0.957 -4.583 0.613; H 1.146 -2.704 2.242; H 2.082 -1.773 1.081; H -1.058 -3.649 0.189; H -2.010 -2.243 0.656; H -1.109 -3.152 1.883; C -4.583 0.786 -0.207; C -3.332 0.166 0.403; N -2.276 -0.143 -0.545; C -2.736 -1.057 -1.568; H -5.110 0.094 -0.865; H -5.279 1.084 0.581; H -4.327 1.676 -0.788; H -3.630 -0.735 0.965; H -2.926 0.863 1.138; H -3.479 -0.610 -2.240; H -3.205 -1.954 -1.135; H -1.896 -1.390 -2.175; N -0.925 1.930 -0.784; H -1.805 1.062 -0.908; H -0.555 2.370 -1.613; H -1.160 2.647 -0.115"}}, "rates": {"method": "Transition-state theory for this one path, with no tunnelling or recrossing, for a free precursor molecule in 100 Pa of the co-reactant. It's capped where the step or its reverse would outrun the collisions of hard spheres 5 Å across. Where the two bind by over about 90 kJ/mol, most of the precursor can be held as their complex, and reacts more slowly than this. It's the forward rate alone, in the high-pressure limit, so a small molecule at a reactor's pressure can be far slower, and a surface far faster. The rates aren't checked against measurements, and an error of 10 kJ/mol changes one 8-fold at 300 °C. The methods share their entropies, whose error can be tenfold too, and isn't in the spread.", "200 °C": {"log10_of_the_rate_per_s": {"ωB97M-V": -2.3, "PBE0-D3(BJ)": -2.0, "r²SCAN-D4": -1.5, "ωB97M(2)": -2.1}, "spread_across_methods_in_powers_of_ten": 0.8, "in_ωB97M-V": {"set_by": "the saddle", "ΔH_kJ_per_mol": 32, "log10_of_the_prefactor_of_exp(−ΔH/RT)_per_s": 1.3}}, "300 °C": {"log10_of_the_rate_per_s": {"ωB97M-V": -1.5, "PBE0-D3(BJ)": -1.3, "r²SCAN-D4": -0.9, "ωB97M(2)": -1.4}, "spread_across_methods_in_powers_of_ten": 0.6, "in_ωB97M-V": {"set_by": "the saddle", "ΔH_kJ_per_mol": 33, "log10_of_the_prefactor_of_exp(−ΔH/RT)_per_s": 1.5}}, "400 °C": {"log10_of_the_rate_per_s": {"ωB97M-V": -1.0, "PBE0-D3(BJ)": -0.8, "r²SCAN-D4": -0.5, "ωB97M(2)": -0.9}, "spread_across_methods_in_powers_of_ten": 0.5, "in_ωB97M-V": {"set_by": "the saddle", "ΔH_kJ_per_mol": 34, "log10_of_the_prefactor_of_exp(−ΔH/RT)_per_s": 1.6}}}, "species": [{"species": "Nb(NEtMe)5", "name": "pentakis(ethylmethylamido)niobium", "formula": "C15H40N5Nb", "spin": "singlet", "starts_relaxed": {"by the learned potential": 60, "by DFT, until clearly higher": 3}, "in_PBE0-D3(BJ)": {"bonds_to_the_centre": [{"ligand": "NEtMe", "count": 2, "distances_Å": {"Nb–N": 2.043}, "bond_order": 0.92, "relaxed_force_constant_N_per_m": 247, "ligand's_intrinsic_charge_e": -0.31}, {"ligand": "NEtMe", "count": 2, "distances_Å": {"Nb–N": 2.032}, "bond_order": 0.89, "relaxed_force_constant_N_per_m": 253, "ligand's_intrinsic_charge_e": -0.31}, {"ligand": "NEtMe", "count": 1, "distances_Å": {"Nb–N": 1.98}, "bond_order": 1.0, "relaxed_force_constant_N_per_m": 322, "ligand's_intrinsic_charge_e": -0.25}], "angles_degrees": {"N–Nb–N": [85, 86, 103, 105, 107, 146, 152]}, "centre's_charge_e": {"intrinsic": 1.48, "Bader": 2.51}, "dipole_moment_D": 0.68, "highest_filled_level_eV": -5.42, "orbital_gap_eV": 4.76, "zero_point_energy_kJ_per_mol": 1452.6, "entropy_at_298_K_J_per_mol_K": 783, "strongest_harmonic_infrared_bands_[cm⁻¹,km/mol]": [[1020, 449], [2964, 273], [2976, 437], [2997, 277], [3113, 172]], "atoms_Å": "Nb 0.000 0.000 0.000; C 1.824 3.219 -1.197; C 2.340 1.790 -1.102; N 1.763 1.031 -0.009; C 2.495 1.283 1.214; H 0.750 3.222 -1.397; H 2.320 3.760 -2.007; H 1.998 3.775 -0.273; H 3.433 1.811 -0.989; H 2.129 1.282 -2.041; H 3.523 0.903 1.126; H 2.022 0.789 2.061; H 2.570 2.352 1.455; C -0.274 -0.103 3.885; C -1.173 0.338 2.740; N -0.451 1.034 1.690; C -0.316 2.438 1.963; H 0.254 0.745 4.327; H 0.471 -0.814 3.524; H -0.855 -0.584 4.675; H -1.976 0.979 3.135; H -1.674 -0.539 2.318; H 0.184 2.629 2.923; H -1.294 2.941 2.010; H 0.268 2.924 1.182; C 0.777 -2.336 -3.028; C 1.303 -1.006 -2.512; N 0.252 -0.140 -2.011; C -0.357 0.633 -3.059; H 0.298 -2.890 -2.219; H 1.587 -2.949 -3.432; H 0.042 -2.190 -3.822; H 1.860 -0.499 -3.315; H 2.031 -1.187 -1.715; H -1.175 1.234 -2.664; H -0.763 0.000 -3.859; H 0.363 1.319 -3.532; C 2.270 -3.433 0.390; C 1.691 -2.243 1.140; N 0.383 -1.821 0.677; C -0.653 -2.803 0.902; H 3.268 -3.662 0.768; H 2.349 -3.222 -0.677; H 1.659 -4.329 0.513; H 1.633 -2.491 2.212; H 2.378 -1.400 1.052; H -0.492 -3.717 0.320; H -1.626 -2.401 0.624; H -0.696 -3.088 1.963; C -3.040 2.303 -0.811; C -2.961 1.065 0.071; N -2.004 0.077 -0.386; C -2.604 -0.781 -1.386; H -3.287 2.049 -1.844; H -3.806 2.992 -0.447; H -2.083 2.830 -0.811; H -3.957 0.602 0.127; H -2.700 1.374 1.081; H -3.026 -0.224 -2.233; H -3.427 -1.360 -0.943; H -1.875 -1.483 -1.787"}}, {"species": "NH3", "name": "ammonia", "formula": "H3N", "smiles": "N", "spin": "singlet"}, {"species": "Nb(NH2)(NEtMe)4", "name": "amidotetrakis(ethylmethylamido)niobium", "formula": "C12H34N5Nb", "spin": "singlet", "starts_relaxed": {"by the learned potential": 64, "by DFT, until clearly higher": 3}, "in_PBE0-D3(BJ)": {"bonds_to_the_centre": [{"ligand": "NH2", "count": 1, "distances_Å": {"Nb–N": 2.014}, "bond_order": 0.96, "relaxed_force_constant_N_per_m": 277, "ligand's_intrinsic_charge_e": -0.34}, {"ligand": "NEtMe", "count": 2, "distances_Å": {"Nb–N": 2.037}, "bond_order": 0.9, "relaxed_force_constant_N_per_m": 249, "ligand's_intrinsic_charge_e": -0.3}, {"ligand": "NEtMe", "count": 1, "distances_Å": {"Nb–N": 2.02}, "bond_order": 0.93, "relaxed_force_constant_N_per_m": 256, "ligand's_intrinsic_charge_e": -0.3}, {"ligand": "NEtMe", "count": 1, "distances_Å": {"Nb–N": 1.973}, "bond_order": 1.01, "relaxed_force_constant_N_per_m": 320, "ligand's_intrinsic_charge_e": -0.24}], "angles_degrees": {"N–Nb–N": [82, 83, 89, 90, 98, 102, 113, 115, 132, 159]}, "centre's_charge_e": {"intrinsic": 1.5, "Bader": 2.53}, "dipole_moment_D": 0.88, "highest_filled_level_eV": -5.44, "orbital_gap_eV": 4.84, "zero_point_energy_kJ_per_mol": 1228.2, "entropy_at_298_K_J_per_mol_K": 724, "strongest_harmonic_infrared_bands_[cm⁻¹,km/mol]": [[569, 131], [1020, 384], [2965, 446], [2977, 130], [2998, 197]], "atoms_Å": "Nb 0.000 0.000 0.000; N 0.532 -1.590 -1.115; H -0.006 -2.441 -1.166; H 1.455 -1.737 -1.492; C -2.875 -2.037 -1.728; C -2.863 -1.020 -0.593; N -1.707 -1.075 0.281; C -1.711 -2.254 1.106; H -2.845 -3.063 -1.355; H -2.018 -1.888 -2.387; H -3.786 -1.931 -2.320; H -2.924 -0.018 -1.022; H -3.769 -1.160 0.017; H -2.677 -2.373 1.618; H -0.929 -2.190 1.865; H -1.535 -3.182 0.541; C 1.488 -1.237 3.334; C 1.297 0.183 2.820; N 0.122 0.351 1.985; C -1.066 0.557 2.787; H 1.646 -1.922 2.498; H 0.618 -1.583 3.896; H 2.357 -1.299 3.994; H 1.228 0.871 3.674; H 2.177 0.471 2.246; H -1.947 0.662 2.156; H -0.964 1.469 3.392; H -1.259 -0.273 3.481; C 2.703 2.470 -1.323; C 2.320 1.803 -0.010; N 1.997 0.394 -0.143; C 3.177 -0.418 -0.252; H 2.936 3.526 -1.168; H 1.879 2.398 -2.034; H 3.579 1.997 -1.771; H 1.465 2.334 0.422; H 3.140 1.929 0.715; H 3.899 -0.179 0.544; H 3.706 -0.281 -1.206; H 2.931 -1.475 -0.155; C -2.774 2.896 -0.397; C -1.266 2.701 -0.342; N -0.791 1.503 -1.004; C -0.905 1.526 -2.442; H -3.054 3.819 0.113; H -3.137 2.962 -1.424; H -3.286 2.066 0.093; H -0.765 3.576 -0.785; H -0.952 2.666 0.705; H -0.431 2.425 -2.860; H -0.415 0.652 -2.871; H -1.950 1.518 -2.778"}}, {"species": "HNEtMe", "name": "ethylmethylamine", "formula": "C3H9N", "smiles": "CCNC", "spin": "singlet"}], "run_times": ["search over shapes, conformers and spins, with the learned potential OrbMol-v2, 4 runs (4 to 61 atoms): 11 to 1,689 s each on 4 vCPUs (AMD EPYC).", "PBE0-D3(BJ) relaxations and vibrations, in the DFT code, 2 runs (52 to 61 atoms): 1,273 to 2,356 s each on 32 vCPUs (AMD EPYC, Intel Xeon).", "single points in four functionals, with PBE0's charges and bond orders, in the DFT code, 3 runs (52 to 65 atoms): 400 to 808 s each on 32 vCPUs (AMD EPYC, Intel Xeon).", "PBE0-D3(BJ) relaxations and vibrations, in the DFT code, 2 runs (4 to 13 atoms): 7 to 25 s each on 4 vCPUs (AMD EPYC).", "single points in four functionals, with PBE0's charges and bond orders, in the DFT code, 2 runs (4 to 13 atoms): 15 to 39 s each on 4 vCPUs (AMD EPYC).", "PBE0 single points without and with spin–orbit coupling, in the DFT code, 2 runs (61 to 65 atoms): 99 to 167 s each on 32 vCPUs (Intel Xeon).", "PBE0 single points without and with spin–orbit coupling, in the DFT code, 2 runs (4 to 13 atoms): 3 to 6 s each on 4 vCPUs (AMD EPYC).", "PBE0 single points without and with spin–orbit coupling, in the DFT code (52 atoms): 70 s on 16 vCPUs (AMD EPYC).", "search for the saddle point, with the learned potential OrbMol-v2 (65 atoms): 5,247 s on 4 vCPUs (AMD EPYC).", "PBE0-D3(BJ) saddle search and vibrations, in the DFT code (65 atoms): 861 s on 32 vCPUs (AMD EPYC)."]}